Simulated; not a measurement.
{"formula": "Pb2InGeS5", "space_group": "Cmc2_1", "property": "orbital make-up of the electronic states", "method": {"name": "r²SCAN, with Löwdin's projections of the states", "program": "our DFT code", "known_error": "In our tests on 61 crystals, our DFT code and VASP agreed within 0.05 eV on a centre and 1 point on a share nine times in ten, but another choice of orbitals often changes a share by 10 to 60% of itself, and typically moves a centre by 0.1 eV, or by 0.3 for an early metal's d and 0.7 for a metal's p."}, "notes": ["Our DFT code projects the states on free atoms' orbitals, made orthogonal by Löwdin's method, and our own script averages over energy, so counts and shares are approximate.", "A shell's centre is the mean energy of the middle 80% of its filled states, over all its element's atoms, and its marks are the means around their 10% and 90% points. Its count includes its share of the bonds, so a formally empty shell has one too.", "Energies are from the Fermi level, and states are counted down to −17 eV. A shell may have gaps between its marks, so its centre is a mean and needn't be a level. Weight in a distant band can pull a mark far out, and the centre too.", "Densities of states are of both spins, and are converged to about 5%, except beside narrow peaks and in dips. Those at the Fermi level are averaged over about 0.1 eV, so beside a steep edge they take in its tail.", "The rest of the states lies in shells that aren't named, such as most elements' outer s, or in no orbital, as between the atoms.", "These states are calculated without spin–orbit coupling, which would split In 5p and Pb 6p."], "values": {"filled_shells": {"Pb 6s": {"electrons_per_atom": 1.9, "centre_eV": -8.62, "lower_mark_eV": -10.4, "upper_mark_eV": -3.2}, "Pb 6p": {"electrons_per_atom": 1.4, "centre_eV": null, "lower_mark_eV": null, "upper_mark_eV": -2.8}, "In 5s": {"electrons_per_atom": 1.0, "centre_eV": -7.25, "lower_mark_eV": -13.5, "upper_mark_eV": -3.5}, "In 5p": {"electrons_per_atom": 1.5, "centre_eV": null, "lower_mark_eV": null, "upper_mark_eV": -3.5}, "Ge 4s": {"electrons_per_atom": 1.4, "centre_eV": -9.74, "lower_mark_eV": -15.8, "upper_mark_eV": -1.5}, "Ge 4p": {"electrons_per_atom": 2.1, "centre_eV": null, "lower_mark_eV": null, "upper_mark_eV": -2.6}, "S 3p": {"electrons_per_atom": 4.6, "centre_eV": -4.04, "lower_mark_eV": -7.3, "upper_mark_eV": -2.5}}, "states_at_the_fermi_level_per_eV_per_atom": 0.12, "mean_states_per_eV_per_atom_in_ranges_from_the_fermi_level": {"−1.5 to 0 eV": 0.059, "−0.3 to 0 eV": 0.06, "0 to 0.3 eV": 0.27, "0 to 1.5 eV": 0.37}, "shares_at_the_fermi_level_percent": {"S 3p": 30, "Pb 6p": 23, "In 5s": 22, "Ge 4s": 10, "Ge 4p": 6, "In 5p": 2, "Pb 6s": 1, "the rest": 8}, "states_at_the_fermi_level_per_eV_per_atom_of_its_element": {"Pb 6s": 0.003, "Pb 6p": 0.13, "In 5s": 0.25, "In 5p": 0.017, "Ge 4s": 0.11, "Ge 4p": 0.067, "S 3p": 0.066}}, "structure": {"cell": {"a": 4.125, "b": 17.227, "c": 12.044}, "sites": [["Pb", "4a", 0, 0.1197, 0], ["Pb", "4a", 0, 0.1331, 0.3517], ["In", "4a", 0, 0.2037, 0.6993], ["Ge", "4a", 0, 0.4414, 0.1076], ["S", "4a", 0, 0.0444, 0.6936], ["S", "4a", 0, 0.2969, 0.341], ["S", "4a", 0, 0.3144, 0.0478], ["S", "4a", 0, 0.3512, 0.6869], ["S", "4a", 0, 0.4932, 0.4483]], "relaxed_in": "r²SCAN", "starting_structure": "a calculated one from the Alexandria database"}, "ground_state": {"method": "r²SCAN", "program": "our DFT code", "energy_above_hull_meV_per_atom": 60, "magnetic_order": "none"}, "notes_on_the_results": {"notes": ["Part of Pb 6p lies far down, among the s bands, which pull its lower mark down to −13.8 eV, and can pull its centre too, which comes out at −5.32 eV, so neither is given as a value.", "Part of In 5p lies far down, among the s bands, which pull its lower mark down to −14.8 eV, and can pull its centre too, which comes out at −7.90 eV, so neither is given as a value.", "Part of Ge 4p lies far down, among the s bands, which pull its lower mark down to −14.5 eV, and can pull its centre too, which comes out at −7.44 eV, so neither is given as a value.", "Within 1.5 eV of the Fermi level the density of states, per eV and atom and averaged over about 0.1 eV, is highest (0.56) at +1.30 eV. Within 1.5 eV of the Fermi level it is lowest (0.046) at −0.75 eV.", "The remaining notes are on the crystal's structure and ground state.", "Spin–orbit coupling takes the ground state's density of states at the Fermi level from 0.12 to 0.19 per eV per atom."]}, "run_times": {"this_property": ["Our DFT code, r²SCAN single point with density of states (18 atoms, 243 k-points, 1,536-point k-mesh for the density of states): 4.4 min on 16 vCPUs (Intel Xeon)."]}}